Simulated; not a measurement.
{"formula": "YAm4O9", "space_group": "Imm2", "property": "orbital make-up of the electronic states", "method": {"name": "r²SCAN, with Löwdin's projections of the states", "program": "our DFT code", "known_error": "In our tests on 61 crystals, our DFT code and VASP agreed within 0.05 eV on a centre and 1 point on a share nine times in ten, but another choice of orbitals often changes a share by 10 to 60% of itself, and typically moves a centre by 0.1 eV, or by 0.3 for an early metal's d and 0.7 for a metal's p."}, "notes": ["Our DFT code projects the states on free atoms' orbitals, made orthogonal by Löwdin's method, and our own script averages over energy, so counts and shares are approximate.", "A shell's centre is the mean energy of the middle 80% of its filled states, over all its element's atoms, and its marks are the means around their 10% and 90% points. Its count includes its share of the bonds, so a formally empty shell has one too.", "What a shell has below the lowest energy that is counted, as in the 2s bands of N, O and F, is left out, so its count can be short.", "Energies are from the Fermi level, and states are counted down to −12 eV. A shell may have gaps between its marks, so its centre is a mean and needn't be a level. Weight in a distant band can pull a mark far out, and the centre too.", "In reality the 5f states of Am are much changed by spin–orbit coupling and by correlation, which are left out, so their figures are only a rough guide.", "Densities of states are of both spins, and are converged to about 5%, except beside narrow peaks and in dips. Those at the Fermi level are averaged over about 0.1 eV, so beside a steep edge they take in its tail.", "The rest of the states lies in shells that aren't named, such as most elements' outer s, or in no orbital, as between the atoms. Most metals' empty p shells aren't projected on, so their neighbours' counts and shares take in part of that weight.", "The d shells of Y and Am are wide enough to take in part of the neighbours' states, so their weight in the filled states and at the Fermi level can be too high.", "The remaining notes are on the crystal's structure and ground state.", "Nearly all the compounds of Am from which the hull is built are copies of like elements' compounds, so a missing competing phase is likelier than usual.", "A partly filled 5f shell has several states in r²SCAN, and a calculation can end in one that is up to 0.1 eV per atom above the lowest, with another gap and another ranking of the magnetic orders. In our tests against measurement, r²SCAN bound trivalent americium too weakly, by about 0.8 eV for each Am atom, and tetravalent by 0.4. So it can make americium divalent where it really isn't.", "r²SCAN can give a metal moments that are too large, or that the real one lacks, and can choose the wrong order."], "caution": "The crystal's structure or ground state is in some doubt; see the notes after the results.", "structure": {"cell": {"a": 3.787, "b": 19.206, "c": 5.423}, "sites": [["Y", "2a", 0, 0, 0], ["Am", "4d", 0, 0.1991, 0.0505], ["Am", "4d", 0, 0.3954, 0.0552], ["O", "2b", 0, 0.5, 0.2878], ["O", "4d", 0, 0.0824, 0.3039], ["O", "4d", 0, 0.1055, 0.7989], ["O", "4d", 0, 0.2957, 0.3016], ["O", "4d", 0, 0.3042, 0.8013]], "relaxed_in": "r²SCAN", "starting_structure": "a guess, made by putting other elements into another crystal's structure, with its cell estimated from like compounds, by learned potentials and a fit to DFT's volumes"}, "values": {"filled_shells": {"Y 4d": {"electrons_per_atom": 1.2, "centre_eV": -3.98, "lower_mark_eV": -5.0, "upper_mark_eV": -2.5}, "Am 6d": {"electrons_per_atom": 1.2, "centre_eV": -4.31, "lower_mark_eV": -5.3, "upper_mark_eV": -2.6}, "Am 5f": {"electrons_per_atom": 6.0, "centre_eV": -1.46, "lower_mark_eV": -3.4, "upper_mark_eV": -0.5}, "O 2p": {"electrons_per_atom": 4.7, "centre_eV": -3.54, "lower_mark_eV": -5.0, "upper_mark_eV": -2.0}}, "states_at_the_fermi_level_per_eV_per_atom": 0.58, "mean_states_per_eV_per_atom_in_ranges_from_the_fermi_level": {"−1.5 to 0 eV": 0.87, "−0.3 to 0 eV": 0.47, "0 to 0.3 eV": 0.61, "0 to 1.5 eV": 0.33}, "shares_at_the_fermi_level_percent": {"Am 5f": 72, "O 2p": 23, "Am 6d": 1, "Y 4d": 1, "the rest": 3}, "states_at_the_fermi_level_per_eV_per_atom_of_its_element": {"Y 4d": 0.052, "Am 6d": 0.028, "Am 5f": 1.46, "O 2p": 0.21}}, "ground_state": {"method": "r²SCAN", "program": "our DFT code", "energy_above_hull_meV_per_atom": 45, "magnetic_order": "ferromagnetic", "kind_of_order_is_decided_in_this_method": false}, "notes_on_the_results": {"notes": ["Within 1.5 eV of the Fermi level the density of states, per eV and atom and averaged over about 0.1 eV, is highest (1.62) at −1.35 eV. It stays above half of that from −1.63 to −0.83 eV, which reaches beyond those 1.5 eV. Within 1.5 eV of the Fermi level it is lowest (0.020) at the upper end of that range.", "The remaining notes are on the crystal's structure and ground state.", "The ground state's moments on americium are the spins alone, without the orbital moments that spin–orbit coupling brings. The real moments on americium, and their order, may be quite different, or they may vanish.", "The magnetic order is undecided, since the lowest states are too close to rank with confidence.", "r²SCAN puts the filled 5f levels of americium too high and the empty ones too low, which can close a gap, and then makes its magnetic order unreliable. Such salts are usually insulators, so the real crystal may well have a gap."]}, "run_times": {"this_property": ["Our DFT code, r²SCAN single point with density of states (14 atoms, 10×10×10 k-mesh, 18×18×18 k-mesh for the density of states, spin-polarised): 16 min on 16 vCPUs (Intel Xeon)."]}}